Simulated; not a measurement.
{"formula": "C10H7N3", "space_group": "P-1", "property": "relaxed structure and formation energy", "method": {"name": "r²SCAN+rVV10", "program": "dft", "known_error": "On molecular and organic crystals with hydrogen in our tests, none with a Hubbard U, it put 14 formation energies 0.1 eV per atom below their measured enthalpies, and made volumes 5% too small, on average. Its competing phases and elements may have used any of our builds. Put on one zero, their energies agreed within 0.13 meV per atom in nine of ten, but about one magnetic run in fifty ended in another state."}, "notes": ["The hull is built from a list of measured and predicted phases of these elements, in the same method. Most of those were relaxed by a learned potential and then loosely by DFT, which in a few left the potential's cell as it was.", "The formation energy leaves out zero-point energy, which matters with so much hydrogen.", "The cohesive energy is relative to free atoms, and not to free molecules.", "An organic compound can lie far above the hull and still keep, since its bonds change only over high barriers.", "The groups are judged by their atoms' distances, and leave out bonds to metals.", "A label such as C1 counts that element's sites, in the structure's order.", "The formation energy is relative to graphite, H₂ molecules and N₂ molecules.", "Our list of phases has no other structure of this formula, so none was compared.", "In a crystal of molecules, the gap in r²SCAN+rVV10 was typically 35 to 45% narrower than by G₀W₀ in our tests."], "values": {"formation_energy_eV_per_atom": 0.07, "energy_above_hull_meV_per_atom": 245, "cohesive_energy_eV_per_atom": 5.32, "band_gap_eV": 2.58, "gap_is_direct": false, "least_direct_gap_eV": 2.6, "density_g_per_cm3": 1.44, "volume_Å3_per_atom": 9.73, "magnetic_order": "none", "covalent_groups_of_non_metals_per_formula_unit": {"C10H7N3": 1}, "dimensions_of_bonding": 0, "is_polar": false, "nearest_neighbours_Å": {"C–H": 1.08, "C–N": 1.16}, "neighbours": {"C1, C3, C4 and C5": "1 H at 1.08 to 1.09 Å and 2 C at 1.37 to 1.41 Å (C–C–C 119 to 121°)", "C2, C6, C7 and C10": "1 N at 1.31 to 1.36 Å and 2 C at 1.41 to 1.49 Å", "C8": "1 N at 1.16 Å and 1 C at 1.43 Å (N–C–C 178°)", "C9": "3 H at 1.09 Å and 1 C at 1.49 Å", "H1, H2, H3, H4, H5, H6 and H7": "1 C at 1.08 to 1.09 Å", "N1 and N3": "2 C at 1.31 to 1.36 Å (116 to 118° apart)", "N2": "1 C at 1.16 Å"}, "lowest_mixture_of_other_formulas": [{"formula": "C", "share_of_atoms": 0.475}, {"formula": "NH3", "space_group": "P2_13", "share_of_atoms": 0.4, "formation_energy_eV_per_atom": -0.365, "structure_is_from": "the Materials Project"}, {"formula": "C3H6N6", "space_group": "P2_1/c", "share_of_atoms": 0.125, "formation_energy_eV_per_atom": -0.23}], "energy_above_that_mixture_meV_per_atom": 245}, "measured": ["Measured at an unlisted temperature: a = 6.869 Å, b = 7.417 Å, c = 9.879 Å, α = 72.37°, β = 71.82° and γ = 64.29° (Acta Crystallographica E, 2007; COD 2213033). The relaxed volume is 7.9% smaller. In the measured cell, the relaxed fractional coordinates put every atom but H within 0.12 Å of its measured place, and every H within 0.29 Å. A measured place of H is often rough, above all where it was found with X-rays, which hardly see H and put it too near the atom that it is bonded to. One C atom's nearest N in the measured crystal lies at 1.13 Å, and in the relaxed one those two lie 1.16 Å apart. Either the calculation or the measurement may be at fault, since published coordinates are often much less sure than the cell.", "Measured: volume 10.56 Å³/atom (293 K, diffraction).", "Measured: volume 10.36 Å³/atom (114 K, diffraction)."], "structure": {"cell": {"a": 6.698, "b": 7.092, "c": 9.845, "alpha": 70.93, "beta": 71.3, "gamma": 64.24}, "sites": [["C", "2i", 0.0263, 0.2217, 0.3638], ["C", "2i", 0.0705, 0.2299, 0.0711], ["C", "2i", 0.1255, 0.7893, 0.8246], ["C", "2i", 0.1462, 0.7936, 0.6803], ["C", "2i", 0.2192, 0.2389, 0.2645], ["C", "2i", 0.2452, 0.2446, 0.1157], ["C", "2i", 0.2764, 0.254, 0.8375], ["C", "2i", 0.3006, 0.2563, 0.6872], ["C", "2i", 0.3466, 0.6977, 0.2329], ["C", "2i", 0.4524, 0.273, 0.8791], ["H", "2i", 0.0073, 0.2205, 0.4775], ["H", "2i", 0.2554, 0.7975, 0.8634], ["H", "2i", 0.2286, 0.6935, 0.1805], ["H", "2i", 0.2954, 0.8092, 0.5991], ["H", "2i", 0.2607, 0.8283, 0.2915], ["H", "2i", 0.3513, 0.2492, 0.2992], ["H", "2i", 0.3985, 0.5494, 0.3159], ["N", "2i", 0.0911, 0.2334, 0.9293], ["N", "2i", 0.3264, 0.258, 0.565], ["N", "2i", 0.4346, 0.2652, 0.0175]], "relaxed_in": "r²SCAN+rVV10", "before_relaxation": {"source": "a measured one from the Crystallography Open Database", "space_group": "P-1", "cell": {"a": 6.869, "b": 7.417, "c": 9.879, "alpha": 72.37, "beta": 71.82, "gamma": 64.29}, "sites": [["C", "2i", 0.0224, 0.2165, 0.3569], ["C", "2i", 0.0731, 0.2321, 0.0657], ["C", "2i", 0.1181, 0.7869, 0.8357], ["C", "2i", 0.141, 0.7942, 0.693], ["C", "2i", 0.209, 0.2344, 0.2636], ["C", "2i", 0.2384, 0.2427, 0.1156], ["C", "2i", 0.2803, 0.2576, 0.8362], ["C", "2i", 0.3073, 0.2622, 0.6842], ["C", "2i", 0.3548, 0.6971, 0.2233], ["C", "2i", 0.4458, 0.2729, 0.8836], ["H", "2i", 0.0031, 0.2113, 0.4552], ["H", "2i", 0.2275, 0.7944, 0.8679], ["H", "2i", 0.2611, 0.6888, 0.1727], ["H", "2i", 0.2673, 0.8065, 0.6272], ["H", "2i", 0.2747, 0.8102, 0.2724], ["H", "2i", 0.3167, 0.2412, 0.2981], ["H", "2i", 0.4013, 0.5731, 0.2931], ["N", "2i", 0.098, 0.2371, 0.9229], ["N", "2i", 0.3342, 0.2642, 0.5647], ["N", "2i", 0.4266, 0.2636, 0.0216]]}}, "notes_on_the_results": {"notes": ["DFT reaches this structure both by itself and after a learned potential has taken the relaxation's first steps. No distortion of lower symmetry was looked for, except any that an order of spins or orbitals brings, so the crystal may be unstable against one.", "Its volume ends 8% smaller than in the measured structure from which it began. The calculation leaves out thermal and zero-point expansion.", "The strongest bonds, judged by their lengths, form separate C₁₀H₇N₃ groups, and the shortest contact between those is H–H at 2.35 Å. Between atoms other than H it is C–N at 3.32 Å.", "No moments survive from a start with parallel spins.", "The band gap is indirect, from the zone-boundary point k = (0.5, 0.5, 0) to a point near k = (0.4, −0.2, 0.19). The least direct gap lies at a point near k = (0.52, 0.29, −0.19). Here k is in the reciprocal axes of the conventional cell."]}, "run_times": {"relaxation_and_ground_state": ["The learned potential PET-MAD, first guess at the structure, which DFT may not use (40 atoms): 29 s on 4 vCPUs (AMD EPYC).", "r²SCAN+rVV10 single point, 2 runs (40 atoms, spin-polarised): 10 s (36 k-points) and 20 s (24 k-points) on 16 vCPUs.", "r²SCAN+rVV10 relaxation, 4 runs (40 atoms): from 10 s (108 k-points, 2 steps) to 26 s (24 k-points, 16 steps) on 16 vCPUs, summing to 61 s.", "r²SCAN+rVV10 single point with band energies, 3 runs (40 atoms, 36 k-points): from 5 s (bands at 15 k-points) to 18 s (bands at 105 k-points) on 16 vCPUs (AMD EPYC), summing to 29 s.", "Together these used 34 vCPU-minutes."]}}